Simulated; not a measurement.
{"series": "A film of polar (Pca2₁) HfO₂, at the polar bulk's lattice, between Cu(111) electrodes", "what_changes": "the film's orientation", "about": "These values are gathered from the members' own records, and the series may have further members that aren't given here. A pair of members is compared in the methods that have both. The methods disagree on it if two put it in opposite orders, each by more than any stated margin, and it's otherwise too close to tell if one is within that margin. Signs are counted likewise. A percentage is null where the mean size is within the margin. Agreement between methods doesn't show that they're right.", "quantities": [{"quantity": "the electron barrier at the top electrode, with the polarisation pointing towards it, with HSE06's band edges, in eV", "methods_and_checks": ["Each is a shorted, periodic stack at 0 K, relaxed in r²SCAN+rVV10 in VASP from one domain, with interfaces that the learned potential PET-MAD proposed. The other methods are single points on that structure. The electrodes are strained onto the film, by amounts and in cells that can differ between members. An alloy is one ordered arrangement. A stack with an electrode of pure Fe, Co or Ni has collinear spin, and any other has no spin, even if it's magnetic. A barrier is the distance from the Fermi level to the film's band edge, extrapolated to its outermost cations along the straight line of the electrostatic potential at its middle's atoms, whose slope is the field. In a polar (001) fluorite that line is fitted with a tail from each face, which falls to 31% a plane, so its field is the one that the middle would have without the faces' distortions. The values with HSE06's edges are r²SCAN+rVV10's, moved by HSE06's shift of the edge in the film's bulk, so for one bulk their changes are r²SCAN+rVV10's own. These ideal interfaces miss our marks against measured ones, which are rough, oxidised and full of defects. Our 52 barriers with HSE06's edges are a mean of 0.6 eV (28%) off, counting three that we couldn't calculate as wholly wrong, and their changes between electrodes 0.47 eV (94%), with 71% of signs right. In GaN the Fermi level always came out too near the valence band, by up to 1.2 eV. In our own tests, HSE06 in the whole stack differed from its edges alone by a mean of 0.15 eV, and by up to 0.7 (25%). An electrode twice as thick moved two stacks' barriers by up to 0.07 eV (3%), and Quantum ESPRESSO matched VASP's PBEsol barriers to a mean of 0.01 eV (under 1%). Faces of nearly the same energy can have very different barriers, and the search can miss a lower one. Between HfO₂, Hf₀.₅Zr₀.₅O₂ and ZrO₂ on one electrode, beyond the usual shift between those films, 30% of the barriers differed by over 0.25 eV (14% of their mean), and the worst by 2.5 eV, which can reverse the change on switching. So such a difference may come from the face that was found, and not from the film or electrode."], "members": [{"member": "(001), 8 cation planes thick", "note": "Its cell has 79 Å², with an electrode strained by up to 5%.", "HSE06's edges on r²SCAN+rVV10's line-up": 3.43}, {"member": "(111), 6 cation planes thick", "note": "Its cell has 45 Å², with an electrode strained by up to 6%. It has doubts on a distorted electrode.", "HSE06's edges on r²SCAN+rVV10's line-up": 2.14}]}, {"quantity": "the electron barrier at the top electrode, with the polarisation pointing towards it, in eV", "methods_and_checks": ["Each is a shorted, periodic stack at 0 K, relaxed in r²SCAN+rVV10 in VASP from one domain, with interfaces that the learned potential PET-MAD proposed. The other methods are single points on that structure. The electrodes are strained onto the film, by amounts and in cells that can differ between members. An alloy is one ordered arrangement. A stack with an electrode of pure Fe, Co or Ni has collinear spin, and any other has no spin, even if it's magnetic. A barrier is the distance from the Fermi level to the film's band edge, extrapolated to its outermost cations along the straight line of the electrostatic potential at its middle's atoms, whose slope is the field. In a polar (001) fluorite that line is fitted with a tail from each face, which falls to 31% a plane, so its field is the one that the middle would have without the faces' distortions. These ideal interfaces miss our marks against measured ones, which are rough, oxidised and full of defects. Our 52 barriers with HSE06's edges are a mean of 0.6 eV (28%) off, counting three that we couldn't calculate as wholly wrong, and their changes between electrodes 0.47 eV (94%), with 71% of signs right. In GaN the Fermi level always came out too near the valence band, by up to 1.2 eV. In our own tests, HSE06 in the whole stack differed from its edges alone by a mean of 0.15 eV, and by up to 0.7 (25%). An electrode twice as thick moved two stacks' barriers by up to 0.07 eV (3%), and Quantum ESPRESSO matched VASP's PBEsol barriers to a mean of 0.01 eV (under 1%). Faces of nearly the same energy can have very different barriers, and the search can miss a lower one. Between HfO₂, Hf₀.₅Zr₀.₅O₂ and ZrO₂ on one electrode, beyond the usual shift between those films, 30% of the barriers differed by over 0.25 eV (14% of their mean), and the worst by 2.5 eV, which can reverse the change on switching. So such a difference may come from the face that was found, and not from the film or electrode."], "members": [{"member": "(001), 8 cation planes thick", "note": "Its cell has 79 Å², with an electrode strained by up to 5%.", "r²SCAN+rVV10": 3.01, "PBEsol": 2.68, "LDA": 2.57, "RPBE": 2.8}, {"member": "(111), 6 cation planes thick", "note": "Its cell has 45 Å², with an electrode strained by up to 6%. It has doubts on a distorted electrode.", "r²SCAN+rVV10": 1.72, "PBEsol": 1.48, "LDA": 1.39, "RPBE": 1.59}], "agreement": {"margin": 0.05, "all methods": {"on_each_member's_sign": {"agree": 2, "disagree": 0}, "on_each_pair's_order": {"agree": 1, "disagree": 0}}, "PBEsol against r²SCAN+rVV10": {"on_each_member's_sign": {"agree": 2, "disagree": 0}, "on_each_pair's_order": {"agree": 1, "disagree": 0}, "mean_difference": -0.285, "mean_absolute_difference_as_percent_of_the_mean_size": 12.1, "mean_absolute_difference_in_changes_between_members_as_percent_of_their_mean_size": 7.0}, "LDA against r²SCAN+rVV10": {"on_each_member's_sign": {"agree": 2, "disagree": 0}, "on_each_pair's_order": {"agree": 1, "disagree": 0}, "mean_difference": -0.385, "mean_absolute_difference_as_percent_of_the_mean_size": 16.3, "mean_absolute_difference_in_changes_between_members_as_percent_of_their_mean_size": 8.5}, "RPBE against r²SCAN+rVV10": {"on_each_member's_sign": {"agree": 2, "disagree": 0}, "on_each_pair's_order": {"agree": 1, "disagree": 0}, "mean_difference": -0.17, "mean_absolute_difference_as_percent_of_the_mean_size": 7.2, "mean_absolute_difference_in_changes_between_members_as_percent_of_their_mean_size": 6.2}}}, {"quantity": "the electron barrier at the top electrode, with the polarisation pointing away from it, with HSE06's band edges, in eV", "methods_and_checks": ["Each is a shorted, periodic stack at 0 K, relaxed in r²SCAN+rVV10 in VASP from one domain, with interfaces that the learned potential PET-MAD proposed. The other methods are single points on that structure. The electrodes are strained onto the film, by amounts and in cells that can differ between members. An alloy is one ordered arrangement. A stack with an electrode of pure Fe, Co or Ni has collinear spin, and any other has no spin, even if it's magnetic. A barrier is the distance from the Fermi level to the film's band edge, extrapolated to its outermost cations along the straight line of the electrostatic potential at its middle's atoms, whose slope is the field. In a polar (001) fluorite that line is fitted with a tail from each face, which falls to 31% a plane, so its field is the one that the middle would have without the faces' distortions. The values with HSE06's edges are r²SCAN+rVV10's, moved by HSE06's shift of the edge in the film's bulk, so for one bulk their changes are r²SCAN+rVV10's own. These ideal interfaces miss our marks against measured ones, which are rough, oxidised and full of defects. Our 52 barriers with HSE06's edges are a mean of 0.6 eV (28%) off, counting three that we couldn't calculate as wholly wrong, and their changes between electrodes 0.47 eV (94%), with 71% of signs right. In GaN the Fermi level always came out too near the valence band, by up to 1.2 eV. In our own tests, HSE06 in the whole stack differed from its edges alone by a mean of 0.15 eV, and by up to 0.7 (25%). An electrode twice as thick moved two stacks' barriers by up to 0.07 eV (3%), and Quantum ESPRESSO matched VASP's PBEsol barriers to a mean of 0.01 eV (under 1%). Faces of nearly the same energy can have very different barriers, and the search can miss a lower one. Between HfO₂, Hf₀.₅Zr₀.₅O₂ and ZrO₂ on one electrode, beyond the usual shift between those films, 30% of the barriers differed by over 0.25 eV (14% of their mean), and the worst by 2.5 eV, which can reverse the change on switching. So such a difference may come from the face that was found, and not from the film or electrode."], "members": [{"member": "(001), 8 cation planes thick", "note": "Its cell has 79 Å², with an electrode strained by up to 5%.", "HSE06's edges on r²SCAN+rVV10's line-up": 2.84}, {"member": "(111), 6 cation planes thick", "note": "Its cell has 45 Å², with an electrode strained by up to 6%. It has doubts on a distorted electrode.", "HSE06's edges on r²SCAN+rVV10's line-up": 2.3}]}, {"quantity": "the electron barrier at the top electrode, with the polarisation pointing away from it, in eV", "methods_and_checks": ["Each is a shorted, periodic stack at 0 K, relaxed in r²SCAN+rVV10 in VASP from one domain, with interfaces that the learned potential PET-MAD proposed. The other methods are single points on that structure. The electrodes are strained onto the film, by amounts and in cells that can differ between members. An alloy is one ordered arrangement. A stack with an electrode of pure Fe, Co or Ni has collinear spin, and any other has no spin, even if it's magnetic. A barrier is the distance from the Fermi level to the film's band edge, extrapolated to its outermost cations along the straight line of the electrostatic potential at its middle's atoms, whose slope is the field. In a polar (001) fluorite that line is fitted with a tail from each face, which falls to 31% a plane, so its field is the one that the middle would have without the faces' distortions. These ideal interfaces miss our marks against measured ones, which are rough, oxidised and full of defects. Our 52 barriers with HSE06's edges are a mean of 0.6 eV (28%) off, counting three that we couldn't calculate as wholly wrong, and their changes between electrodes 0.47 eV (94%), with 71% of signs right. In GaN the Fermi level always came out too near the valence band, by up to 1.2 eV. In our own tests, HSE06 in the whole stack differed from its edges alone by a mean of 0.15 eV, and by up to 0.7 (25%). An electrode twice as thick moved two stacks' barriers by up to 0.07 eV (3%), and Quantum ESPRESSO matched VASP's PBEsol barriers to a mean of 0.01 eV (under 1%). Faces of nearly the same energy can have very different barriers, and the search can miss a lower one. Between HfO₂, Hf₀.₅Zr₀.₅O₂ and ZrO₂ on one electrode, beyond the usual shift between those films, 30% of the barriers differed by over 0.25 eV (14% of their mean), and the worst by 2.5 eV, which can reverse the change on switching. So such a difference may come from the face that was found, and not from the film or electrode."], "members": [{"member": "(001), 8 cation planes thick", "note": "Its cell has 79 Å², with an electrode strained by up to 5%.", "r²SCAN+rVV10": 2.41, "PBEsol": 2.11, "LDA": 2.03, "RPBE": 2.23}, {"member": "(111), 6 cation planes thick", "note": "Its cell has 45 Å², with an electrode strained by up to 6%. It has doubts on a distorted electrode.", "r²SCAN+rVV10": 1.87, "PBEsol": 1.64, "LDA": 1.55, "RPBE": 1.74}], "agreement": {"margin": 0.05, "all methods": {"on_each_member's_sign": {"agree": 2, "disagree": 0}, "on_each_pair's_order": {"agree": 1, "disagree": 0}}, "PBEsol against r²SCAN+rVV10": {"on_each_member's_sign": {"agree": 2, "disagree": 0}, "on_each_pair's_order": {"agree": 1, "disagree": 0}, "mean_difference": -0.265, "mean_absolute_difference_as_percent_of_the_mean_size": 12.4, "mean_absolute_difference_in_changes_between_members_as_percent_of_their_mean_size": 13.0}, "LDA against r²SCAN+rVV10": {"on_each_member's_sign": {"agree": 2, "disagree": 0}, "on_each_pair's_order": {"agree": 1, "disagree": 0}, "mean_difference": -0.35, "mean_absolute_difference_as_percent_of_the_mean_size": 16.4, "mean_absolute_difference_in_changes_between_members_as_percent_of_their_mean_size": 11.1}, "RPBE against r²SCAN+rVV10": {"on_each_member's_sign": {"agree": 2, "disagree": 0}, "on_each_pair's_order": {"agree": 1, "disagree": 0}, "mean_difference": -0.155, "mean_absolute_difference_as_percent_of_the_mean_size": 7.2, "mean_absolute_difference_in_changes_between_members_as_percent_of_their_mean_size": 9.3}}}, {"quantity": "the upward polarisation in the film's middle, as a share of the bulk's at the same strain, after relaxing from the upward state", "methods_and_checks": ["Each is a shorted, periodic stack at 0 K, relaxed in r²SCAN+rVV10 in VASP from one domain, with interfaces that the learned potential PET-MAD proposed. The other methods are single points on that structure. The electrodes are strained onto the film, by amounts and in cells that can differ between members. An alloy is one ordered arrangement. A stack with an electrode of pure Fe, Co or Ni has collinear spin, and any other has no spin, even if it's magnetic. The barriers' changes on switching also miss our mark. Eight are a mean of 0.7 eV (130%) from measured ones, which is worse than guessing no change. SrRuO₃'s screening length on BaTiO₃ is 2.1 and 3.4 times two measured ones. An electrode twice as thick moved two stacks' changes by 0.05 eV (14 and 10%). Faces of nearly the same energy can have very different barriers, and the search can miss a lower one. Between HfO₂, Hf₀.₅Zr₀.₅O₂ and ZrO₂ on one electrode, beyond the usual shift between those films, 30% of the barriers differed by over 0.25 eV (14% of their mean), and the worst by 2.5 eV, which can reverse the change on switching. So such a difference may come from the face that was found, and not from the film or electrode."], "members": [{"member": "(001), 8 cation planes thick", "note": "Its cell has 79 Å², with an electrode strained by up to 5%.", "r²SCAN+rVV10": 1.08}, {"member": "(111), 6 cation planes thick", "note": "Its cell has 45 Å², with an electrode strained by up to 6%. It has doubts on a distorted electrode.", "r²SCAN+rVV10": 0.94}]}, {"quantity": "the top electrode's electron barrier with the polarisation pointing away from it, less that with it pointing towards it, in eV", "methods_and_checks": ["Each is a shorted, periodic stack at 0 K, relaxed in r²SCAN+rVV10 in VASP from one domain, with interfaces that the learned potential PET-MAD proposed. The other methods are single points on that structure. The electrodes are strained onto the film, by amounts and in cells that can differ between members. An alloy is one ordered arrangement. A stack with an electrode of pure Fe, Co or Ni has collinear spin, and any other has no spin, even if it's magnetic. A barrier is the distance from the Fermi level to the film's band edge, extrapolated to its outermost cations along the straight line of the electrostatic potential at its middle's atoms, whose slope is the field. In a polar (001) fluorite that line is fitted with a tail from each face, which falls to 31% a plane, so its field is the one that the middle would have without the faces' distortions. A cubic electrode on a perovskite starts from one registry in both polarities, and otherwise each polarity has its own lowest interfaces. A change in their bonding can outweigh the imperfect screening, and reverse the sign. The barriers' changes on switching also miss our mark. Eight are a mean of 0.7 eV (130%) from measured ones, which is worse than guessing no change. SrRuO₃'s screening length on BaTiO₃ is 2.1 and 3.4 times two measured ones. An electrode twice as thick moved two stacks' changes by 0.05 eV (14 and 10%). Faces of nearly the same energy can have very different barriers, and the search can miss a lower one. Between HfO₂, Hf₀.₅Zr₀.₅O₂ and ZrO₂ on one electrode, beyond the usual shift between those films, 30% of the barriers differed by over 0.25 eV (14% of their mean), and the worst by 2.5 eV, which can reverse the change on switching. So such a difference may come from the face that was found, and not from the film or electrode."], "members": [{"member": "(001), 8 cation planes thick", "note": "Its cell has 79 Å², with an electrode strained by up to 5%.", "r²SCAN+rVV10": -0.6, "PBEsol": -0.57, "LDA": -0.54, "RPBE": -0.57}, {"member": "(111), 6 cation planes thick", "note": "Its cell has 45 Å², with an electrode strained by up to 6%. It has doubts on a distorted electrode.", "r²SCAN+rVV10": 0.15, "PBEsol": 0.16, "LDA": 0.16, "RPBE": 0.15}], "agreement": {"margin": 0.05, "all methods": {"on_each_member's_sign": {"agree": 2, "disagree": 0}, "on_each_pair's_order": {"agree": 1, "disagree": 0}}, "PBEsol against r²SCAN+rVV10": {"on_each_member's_sign": {"agree": 2, "disagree": 0}, "on_each_pair's_order": {"agree": 1, "disagree": 0}, "mean_difference": 0.02, "mean_absolute_difference_as_percent_of_the_mean_size": 5.3, "mean_absolute_difference_in_changes_between_members_as_percent_of_their_mean_size": 2.7}, "LDA against r²SCAN+rVV10": {"on_each_member's_sign": {"agree": 2, "disagree": 0}, "on_each_pair's_order": {"agree": 1, "disagree": 0}, "mean_difference": 0.035, "mean_absolute_difference_as_percent_of_the_mean_size": 9.3, "mean_absolute_difference_in_changes_between_members_as_percent_of_their_mean_size": 6.7}, "RPBE against r²SCAN+rVV10": {"on_each_member's_sign": {"agree": 2, "disagree": 0}, "on_each_pair's_order": {"agree": 1, "disagree": 0}, "mean_difference": 0.015, "mean_absolute_difference_as_percent_of_the_mean_size": 4.0, "mean_absolute_difference_in_changes_between_members_as_percent_of_their_mean_size": 4.0}}}, {"quantity": "the top electrode's effective screening length, in Å", "methods_and_checks": ["Each is a shorted, periodic stack at 0 K, relaxed in r²SCAN+rVV10 in VASP from one domain, with interfaces that the learned potential PET-MAD proposed. The other methods are single points on that structure. The electrodes are strained onto the film, by amounts and in cells that can differ between members. An alloy is one ordered arrangement. A stack with an electrode of pure Fe, Co or Ni has collinear spin, and any other has no spin, even if it's magnetic. A barrier is the distance from the Fermi level to the film's band edge, extrapolated to its outermost cations along the straight line of the electrostatic potential at its middle's atoms, whose slope is the field. In a polar (001) fluorite that line is fitted with a tail from each face, which falls to 31% a plane, so its field is the one that the middle would have without the faces' distortions. The effective screening length is ε₀ times the barrier's change on switching, over the displacement field's. A cubic electrode on a perovskite starts from one registry in both polarities, and otherwise each polarity has its own lowest interfaces. A change in their bonding can outweigh the imperfect screening, and reverse the sign. The barriers' changes on switching also miss our mark. Eight are a mean of 0.7 eV (130%) from measured ones, which is worse than guessing no change. SrRuO₃'s screening length on BaTiO₃ is 2.1 and 3.4 times two measured ones. An electrode twice as thick moved two stacks' changes by 0.05 eV (14 and 10%). Faces of nearly the same energy can have very different barriers, and the search can miss a lower one. Between HfO₂, Hf₀.₅Zr₀.₅O₂ and ZrO₂ on one electrode, beyond the usual shift between those films, 30% of the barriers differed by over 0.25 eV (14% of their mean), and the worst by 2.5 eV, which can reverse the change on switching. So such a difference may come from the face that was found, and not from the film or electrode."], "members": [{"member": "(001), 8 cation planes thick", "note": "Its cell has 79 Å², with an electrode strained by up to 5%.", "r²SCAN+rVV10": -0.044}, {"member": "(111), 6 cation planes thick", "note": "Its cell has 45 Å², with an electrode strained by up to 6%. It has doubts on a distorted electrode.", "r²SCAN+rVV10": 0.023}]}, {"quantity": "the field along the polarisation, in MV/cm", "methods_and_checks": ["Each is a shorted, periodic stack at 0 K, relaxed in r²SCAN+rVV10 in VASP from one domain, with interfaces that the learned potential PET-MAD proposed. The other methods are single points on that structure. The electrodes are strained onto the film, by amounts and in cells that can differ between members. An alloy is one ordered arrangement. A stack with an electrode of pure Fe, Co or Ni has collinear spin, and any other has no spin, even if it's magnetic. A barrier is the distance from the Fermi level to the film's band edge, extrapolated to its outermost cations along the straight line of the electrostatic potential at its middle's atoms, whose slope is the field. In a polar (001) fluorite that line is fitted with a tail from each face, which falls to 31% a plane, so its field is the one that the middle would have without the faces' distortions. A cubic electrode on a perovskite starts from one registry in both polarities, and otherwise each polarity has its own lowest interfaces. A change in their bonding can outweigh the imperfect screening, and reverse the sign. The barriers' changes on switching also miss our mark. Eight are a mean of 0.7 eV (130%) from measured ones, which is worse than guessing no change. SrRuO₃'s screening length on BaTiO₃ is 2.1 and 3.4 times two measured ones. An electrode twice as thick moved two stacks' changes by 0.05 eV (14 and 10%). Faces of nearly the same energy can have very different barriers, and the search can miss a lower one. Between HfO₂, Hf₀.₅Zr₀.₅O₂ and ZrO₂ on one electrode, beyond the usual shift between those films, 30% of the barriers differed by over 0.25 eV (14% of their mean), and the worst by 2.5 eV, which can reverse the change on switching. So such a difference may come from the face that was found, and not from the film or electrode."], "members": [{"member": "(001), 8 cation planes thick", "note": "Its cell has 79 Å², with an electrode strained by up to 5%.", "r²SCAN+rVV10": 3.42, "PBEsol": 3.26, "LDA": 3.09, "RPBE": 3.29}, {"member": "(111), 6 cation planes thick", "note": "Its cell has 45 Å², with an electrode strained by up to 6%. It has doubts on a distorted electrode.", "r²SCAN+rVV10": -1.04, "PBEsol": -1.06, "LDA": -1.1, "RPBE": -1.0}], "agreement": {"margin": 0.3, "all methods": {"on_each_member's_sign": {"agree": 2, "disagree": 0}, "on_each_pair's_order": {"agree": 1, "disagree": 0}}, "PBEsol against r²SCAN+rVV10": {"on_each_member's_sign": {"agree": 2, "disagree": 0}, "on_each_pair's_order": {"agree": 1, "disagree": 0}, "mean_difference": -0.09, "mean_absolute_difference_as_percent_of_the_mean_size": 4.0, "mean_absolute_difference_in_changes_between_members_as_percent_of_their_mean_size": 3.1}, "LDA against r²SCAN+rVV10": {"on_each_member's_sign": {"agree": 2, "disagree": 0}, "on_each_pair's_order": {"agree": 1, "disagree": 0}, "mean_difference": -0.195, "mean_absolute_difference_as_percent_of_the_mean_size": 8.7, "mean_absolute_difference_in_changes_between_members_as_percent_of_their_mean_size": 6.1}, "RPBE against r²SCAN+rVV10": {"on_each_member's_sign": {"agree": 2, "disagree": 0}, "on_each_pair's_order": {"agree": 1, "disagree": 0}, "mean_difference": -0.045, "mean_absolute_difference_as_percent_of_the_mean_size": 3.8, "mean_absolute_difference_in_changes_between_members_as_percent_of_their_mean_size": 3.8}}}]}